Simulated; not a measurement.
{"formula": "Rb2CrF5", "space_group": "Pnma", "property": "band gap", "method": {"name": "HSE06, without phonons or spin–orbit coupling", "program": "dft", "known_error": "In our tests on 44 magnetic insulators of 3d metals, HSE06 missed the measured gap, mostly an edge of absorption, by 0.7 eV on average, and was usually too wide."}, "notes": ["HSE06's band edges were sought on its k-mesh, at points where the ground state's bands lie at or near their edges, and where its own levels pointed to a narrower gap. So a place that symmetry doesn't fix is usually taken from those bands, and is only rough.", "Excitations within a partly filled d shell can absorb light far below this gap.", "Coordinates of k are in the reciprocal axes of the conventional cell.", "The remaining notes are on the crystal's structure and ground state.", "r²SCAN+U can choose the wrong magnetic order, or give one to a crystal that really has none."], "structure": {"cell": {"a": 7.483, "b": 5.75, "c": 11.996}, "sites": [["Rb", "4c", 0.0103, 0.25, 0.2243], ["Rb", "4c", 0.352, 0.25, 0.9162], ["Cr", "4c", 0.3424, 0.25, 0.5618], ["F", "4a", 0, 0, 0], ["F", "4c", 0.2126, 0.25, 0.4235], ["F", "4c", 0.4863, 0.25, 0.6905], ["F", "8d", 0.1955, 0.0137, 0.6181]], "relaxed_in": "r²SCAN+U (U = 1 eV on Cr)", "starting_structure": "a measured one from the Crystallography Open Database"}, "values": {"band_gap_eV": 5.75, "gap_type": "indirect, but nearly direct", "valence_top_at": "zone-boundary point k = (0, 0, 0.5)", "conduction_bottom_at": "near k = (0, 0.33, 0)", "least_direct_gap_eV": 5.77, "least_direct_gap_at": "near k = (0, 0.33, 0)", "sizes_of_the_largest_moments_within_atomic_spheres_μB": {"Cr": 2.39}}, "ground_state": {"method": "r²SCAN+U", "program": "dft", "energy_above_hull_meV_per_atom": 0, "band_gap_eV": 3.97, "magnetic_order": "antiferromagnetic"}, "run_times": {"this_property": ["HSE06 single point with band energies (32 atoms, 18 k-points, bands at 9 k-points, spin-polarised): 3.3 min on 16 vCPUs (AMD EPYC)."]}}